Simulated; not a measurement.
{"formula": "La2MgPt4Si3", "space_group": "P-4m2", "property": "Bader charges", "method": {"name": "r²SCAN, with Bader's analysis of the density", "program": "our DFT code", "known_error": "In our tests on over 100 crystals, our DFT code's and VASP's mean charges of an element differed by 0.01 e in the median, and by about 0.3 e at most, in perchlorates, where our DFT code's match a calculation with all the electrons."}, "notes": ["Sites are numbered by element in the order of the structure's list, and are given only where an element's atoms differ by 0.05 e or more.", "A Bader charge is not an oxidation state: in a salt it's usually smaller, and in an alloy it also counts how the atoms share the space.", "Our own script averages the atoms' charges, and gives any maximum of the density on a bond between two like atoms of a non-metal or metalloid to those atoms.", "Electrons between the atoms, as in an electride, count as an atom's unless the density has a maximum there.", "The values leave out spin–orbit coupling."], "structure": {"cell": {"a": 4.303, "c": 10.158}, "sites": [["La", "2g", 0, 0.5, 0.2522], ["Mg", "1a", 0, 0, 0], ["Pt", "1c", 0.5, 0.5, 0.5], ["Pt", "1d", 0, 0, 0.5], ["Pt", "2g", 0, 0.5, 0.8625], ["Si", "1b", 0.5, 0.5, 0], ["Si", "2g", 0, 0.5, 0.6242]], "relaxed_in": "r²SCAN", "starting_structure": "a calculated one from the Alexandria database"}, "values": {"mean_charges_e": {"La": 1.63, "Mg": 1.56, "Pt": -1.62, "Si": 0.56}, "charges_of_unlike_sites_e": {"Pt1": -1.23, "Pt2": -1.27, "Pt3": -2.0, "Si1": 0.12, "Si2": 0.78}, "mean_basin_volumes_Å3": {"La": 20.5, "Mg": 5.6, "Pt": 25.0, "Si": 13.8}}, "ground_state": {"method": "r²SCAN", "program": "our DFT code", "energy_above_hull_meV_per_atom": 14, "magnetic_order": "none"}, "run_times": {"this_property": ["Our DFT code, r²SCAN single point with Bader charges (10 atoms, 486 k-points): 48 s on 4 vCPUs (AMD EPYC)."]}}